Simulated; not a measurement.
{"formula": "Sr7LaFe8O24", "space_group": "Pm-3m", "property": "magnetic moments under pressure", "method": {"name": "r²SCAN+U (U = 2.5 eV on Fe), from cells of slightly less and more volume with the shape and atoms relaxed, at 0 K", "program": "dft", "known_error": "In our tests of r²SCAN on three strongly magnetic metals, the net moment's fall with pressure was within 12% of the measured one in two of them, but three times too small in YFe₂, and in 29 crystals whose d ln m/d ln V was 1 or more, another meta-GGA found no magnetic order in half, and typically differed by a factor of two in the rest."}, "notes": ["The remaining notes are on the crystal's structure and ground state.", "r²SCAN+U can choose the wrong magnetic order, or give one to a crystal that really has none."], "caution": "The crystal's structure or ground state is in some doubt; see the notes after the results.", "structure": {"cell": {"a": 7.72}, "sites": [["Sr", "1a", 0, 0, 0], ["Sr", "3c", 0, 0.5, 0.5], ["Sr", "3d", 0.5, 0, 0], ["La", "1b", 0.5, 0.5, 0.5], ["Fe", "8g", 0.2492, 0.2492, 0.2492], ["O", "12i", 0, 0.2509, 0.2509], ["O", "12j", 0.5, 0.2543, 0.2543]], "relaxed_in": "r²SCAN+U (U = 2.5 eV on Fe)", "starting_structure": "a guess, made by putting other elements into another crystal's structure, and relaxing or resizing it with learned potentials"}, "values": {"log_moment_slope_with_log_volume": 0.19, "hydrostatic_bulk_modulus_GPa": 169}, "ground_state": {"method": "r²SCAN+U", "program": "dft", "energy_above_hull_meV_per_atom": 0, "magnetic_order": "ferromagnetic"}, "notes_on_the_results": {"notes": ["With 2% less and more volume (steps of 0.02 in ln V), and the shape and atoms relaxed, in the same magnetic order, the pressure changes by +3.53 and −3.21 GPa, which is a bulk modulus of 169 GPa.", "The integral of the spin density's size, which is 0.86 μB per atom, changes by −0.38% when squeezed and by +0.40% when stretched, so d ln m/d ln V is 0.19. The net moment doesn't change.", "The remaining notes are on the crystal's structure and ground state.", "The Fe ions lie on a symmetry axis and, by a rough count from the net moment, may have their d level partly filled, and no run started from a Jahn–Teller distortion that alternates from ion to ion. So r²SCAN+U could have missed a gap that needs such a distortion, or an order of the orbitals or charges.", "The crystal comes out as a metal with its U, which suits insulators: a U favours moments, and an order of charges or orbitals that would open a gap can be missed."]}, "run_times": {"this_property": ["r²SCAN+U relaxation in a fixed cell, 3 runs (40 atoms, 256 k-points, spin-polarised): from 60 s (3 steps) to 1.7 min (4 steps) on 16 vCPUs (Intel Xeon), summing to 3.8 min."]}}